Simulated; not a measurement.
{"formula": "Lu6WO12", "space_group": "R-3", "property": "point defect", "of": {"defect": "Ni on W's site"}, "method": {"name": "r²SCAN supercell at one k-point, searched from several starting structures in PBEsol, corrected for its size, and set against HSE06's band edges", "program": "VASP 6.6.1, with our DFT code for the band edges and the permittivity, and pydefect 0.10.1 for the correction", "known_error": "Twenty-nine levels of Ti to Cu, nearly all in tetrahedral semiconductors, were 0.2 eV from measured ones on average, but both in gaps of over 3.5 eV were 0.8 too high; formation energies were 0.5 eV off for Schottky and Frenkel pairs, nearly all in halides, and a like calculation of neutral oxygen vacancies was 0.8 eV off."}, "notes": ["Charges from +2 to −4 were calculated, in a supercell of 76 atoms whose images lie 9.6 Å apart. There, at one mean-value k-point, away from Γ, VASP relaxed 32 defect structures with PBEsol, and then, with r²SCAN, the best at each charge that the defect held. A relaxation stops, often at its first step in the second functional, once it is predicted to gain under 4 meV more in the first or 8 meV in the second, and that gain is counted. One that runs out of steps may have up to 50 meV left. The size correction (after Kumagai and Oba) uses a static permittivity of 18 to 27 by axis.", "The band edges are HSE06's, by our DFT code, 4.3 eV apart. Aligned by the mean electrostatic potential, HSE06's valence-band top lies 0.96 eV below r²SCAN's, and its conduction-band bottom 0.40 eV above r²SCAN's, whose gap is 2.96 eV with the supercell's settings. These values leave out spin–orbit coupling, which narrows the ground state's gap by 0.24 eV. Unless it is said below, a deep level stays put while those edges move, so its depth changes by that edge's shift.", "Only the nearest neighbours are listed, so longer bonds may be left out.", "The remaining notes are on the crystal's structure and ground state.", "In a wide-gap oxide of Ti, V, Nb, Ta, Mo or W, the gap in r²SCAN is typically 0 to 15% below the measured edge of absorption, by our tests.", "With spin–orbit coupling a gap in r²SCAN is usually too narrow, so it needn't be nearer the real one than the gap without."], "caution": "Some of these results are doubtful; see the notes after them.", "structure": {"cell": {"a": 9.601, "c": 9.118}, "sites": [["Lu", "18f", 0.0395, 0.2535, 0.6422], ["W", "3a", 0, 0, 0], ["O", "18f", 0.0301, 0.2209, 0.3981], ["O", "18f", 0.0338, 0.1836, 0.8852]], "relaxed_in": "r²SCAN", "starting_structure": "a calculated one from the Alexandria database"}, "values": {"stable_charges": null, "transition_levels": null}, "ground_state": {"method": "r²SCAN", "program": "our DFT code", "energy_above_hull_meV_per_atom": 0, "magnetic_order": "none"}, "notes_on_the_results": {"notes": ["The defect's levels aren't settled, since r²SCAN puts Lu's 4f levels so high that they make much of the valence-band top, and would take a hole that belongs elsewhere.", "What follows is what came out all the same, and none of it is settled. As the Fermi level rises through the gap, the defect's charge goes from 0 to −1, then −2, then −3, then −4. (0/−1) lies 0.95 eV above the valence-band top and 3.37 eV below the conduction-band bottom. (−1/−2) lies 1.10 eV above the valence-band top and 3.22 eV below the conduction-band bottom: its hole traps itself on a pair of O that were 2.68 Å apart. That comes from the closed shell's own orbital, counted from the band edge, which avoids the self-interaction that spreads such a carrier. This level moves with that edge, so HSE06's shift is no part of its depth. (−2/−3) lies 2.73 eV above the valence-band top and 1.59 eV below the conduction-band bottom. (−3/−4) lies 2.85 eV above the valence-band top and 1.46 eV below the conduction-band bottom.", "At a charge of −4, with two unpaired electrons and 85% of the atoms' spin on one Ni, it has 6 O at 2.14 Å, where W had 6 O at 1.93 Å. At a charge of −3, with one unpaired electron and 76% of the atoms' spin on one Ni, it has 6 O at 1.95 to 2.16 Å, where W had 6 O at 1.93 Å. At a charge of −2, it has 6 O at 1.95 Å, where W had 6 O at 1.93 Å. At a charge of 0, it has 6 O at 1.84 to 1.95 Å, where W had 6 O at 1.93 Å, and two O have formed a bond of 1.49 Å. At a charge of −1 the defect has the trapped hole. It is shared by two O, which close from 2.68 to 2.48 Å and hold 32% of its orbital each.", "Formation energy, not settled: 1.62 eV with the Fermi level in mid-gap (3.89 eV at the valence-band top and −5.75 eV at the conduction-band bottom), under the conditions of growth that favour the defect most, with chemical potentials, counted from the elements at 0 K, of −1.23 eV for Ni and −7.13 eV for W, in equilibrium with O₂ gas at 1000 K and 1 bar, solid Lu₂O₃ from the Materials Project and solid NiO from the Materials Project. Where the energy is below zero, the defect would form until it had moved the Fermi level.", "At a charge of −3 the defect can capture a hole from the valence-band top, which frees 2.73 eV. Its luminescence isn't settled, since its levels aren't, so these numbers are only for information. The atoms then move, by 2.1 amu^½ Å in mass-weighted distance, and give 0.97 eV to phonons, so the emission peaks at 1.76 eV. Of that relaxation, 0.30 eV is the correction for the cell's size, mostly for the ions' polarisation beyond it. The motion and its forces are only those within the cell. By the forces that set off that motion, the phonons' mean energy is 49 meV, and so the Huang–Rhys factor is 20. That makes the band 0.51 eV wide at half its height in the cold, and 0.60 eV at 300 K. The two states' parabolas cross 0.80 eV up, which is the classical barrier to capture without light. Any error in HSE06's gap passes into these energies.", "At a charge of −2 and −4 at least one starting structure didn't settle, or rearranged the whole cell, and is left out. Where Ni has a partly filled d or f shell, its levels are less sure, since r²SCAN misplaces such a shell. At a charge of 0 a state with two unpaired electrons lay lowest in PBEsol, but had some of its charge in a band. So the one that was kept, with no unpaired electrons, may be an excited state, and that charge more stable than it seems."]}, "run_times": {"this_property": ["Our DFT code, r²SCAN single point (19 atoms, 54 k-points): 7 s on 4 vCPUs (AMD EPYC 9R45).", "Our DFT code, HSE06 single point with band energies (19 atoms, 3×3×3 k-mesh, bands at 4 k-points): 88 s on 16 vCPUs (AMD EPYC).", "Our DFT code, r²SCAN single point with band energies (19 atoms, 100 k-points, bands at 4 k-points): 15 s on 4 vCPUs (AMD EPYC).", "Our DFT code, r²SCAN DFPT Γ-point phonons, permittivity and Born charges with their ground state (19 atoms, 54 k-points, further k-points of its own for the field's response): 4.3 min on 4 vCPUs (Intel Xeon Platinum 8488C).", "pydefect, finite-size charge corrections, 41 runs: 1 to 6 s each on 4 vCPUs, summing to 1.8 min.", "Its runs, timed or not, include those on the perfect crystal, and any on an element, but not those behind its hull of competing phases."]}}